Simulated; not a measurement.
{"formula": "BaMnGaF7", "space_group": "C2/c", "property": "refractive index and optical absorption", "method": {"name": "r²SCAN+U by independent particles, moved to HSE06's gap, without excitons, local fields, phonons or spin–orbit coupling", "program": "dft", "known_error": "We have no test on magnets, and in our tests on 54 other crystals with direct gaps over 1.2 eV, it missed the refractive index measured below the gap by 3% on average."}, "notes": ["In a magnet one shift for all transitions is crude, and those within an ion's own shell, which colour many such crystals, are missing.", "The onsets share the error of HSE06's gap. We have no test on such salts of divalent manganese, and in our tests on ten ionic halides without moments, to which it gave 4 to 6 eV, HSE06 was 1.1 to 2.6 eV narrower than the measured band gap.", "The remaining notes are on the crystal's structure and ground state.", "In our tests on five chlorides and bromides, the gap in r²SCAN with a U was up to 1.5 eV too narrow. We have tested no fluoride, whose gap may be several eV too narrow.", "r²SCAN+U can choose the wrong magnetic order, or give one to a crystal that really has none."], "values": {"refractive_index_at_long_wavelengths": 1.52, "electronic_permittivity": 2.31, "refractive_index_at_589_nm": 1.53, "birefringence_at_long_wavelengths": 0.004, "birefringence_at_589_nm": 0.004, "abbe_number": 87, "onset_of_direct_absorption_at_1_per_μm_eV": 6.43, "onset_above_band_gap_eV": 1.17, "onset_of_direct_absorption_at_10_per_μm_eV": 8.69, "direct_absorption_at_589_nm_per_μm": 0, "efficiency_of_an_ideal_solar_cell_0.5_μm_thick_by_direct_absorption_percent": 0.0}, "structure": {"cell": {"a": 13.787, "b": 5.285, "c": 14.646, "beta": 91.2}, "sites": [["Ba", "8f", 0.1901, 0.4554, 0.1212], ["Mn", "4a", 0, 0, 0], ["Mn", "4e", 0, 0.9547, 0.25], ["Ga", "8f", 0.1192, 0.4955, 0.8744], ["F", "8f", 0.0059, 0.3892, 0.6586], ["F", "8f", 0.0572, 0.0847, 0.1286], ["F", "8f", 0.0815, 0.3312, 0.4807], ["F", "8f", 0.1201, 0.2209, 0.2976], ["F", "8f", 0.1291, 0.1989, 0.9527], ["F", "8f", 0.1643, 0.2855, 0.7777], ["F", "8f", 0.2483, 0.443, 0.4114]], "relaxed_in": "r²SCAN+U (U = 1.7 eV on Mn)", "starting_structure": "a measured one from the Crystallography Open Database"}, "ground_state": {"method": "r²SCAN+U", "program": "dft", "energy_above_hull_meV_per_atom": 0, "magnetic_order": "ferrimagnetic"}, "notes_on_the_results": {"notes": ["Every transition is moved up by 1.12 eV, which makes the least direct gap 5.31 eV, as in HSE06. The band gap in HSE06 is 5.25 eV, and without a phonon or the flip of a spin nothing is absorbed between the two.", "The transition across r²SCAN+U's least direct gap, at Γ, is forbidden or nearly so: its Kane energy 2|p|²/m is under 0.01 eV. The first transition at that point whose mean Kane energy is 1 eV or more lies 2.88 eV higher.", "Direct absorption that is under 1 per μm, but can still matter in a thick piece, begins at the least direct gap of 5.31 eV.", "Some polarisation reaches 1 per μm at 6.41 eV, and each has done so by 6.86 eV. But they don't all reach it at once until 7.35 eV.", "The remaining notes are on the crystal's structure and ground state.", "Its opposed Mn moments are equal, as in an antiferromagnet, and it counts as ferrimagnetic only because no symmetry relates their sites."]}, "run_times": {"this_property": ["HSE06 single point with band energies (40 atoms, 12 k-points, bands at 3 k-points, spin-polarised): 61 s on 32 vCPUs (AMD EPYC).", "r²SCAN+U single point with independent-particle optics, 2 runs (40 atoms, 96 k-points, spin-polarised): 2.4 min (1 k-point for the optics, 108 empty bands) and 42 min (156 empty bands) on 16 vCPUs (AMD EPYC).", "Together these used 12 vCPU-hours."]}}